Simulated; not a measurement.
{"formula": "EuPdIn2", "space_group": "Cmcm", "property": "orbital make-up of the electronic states", "method": {"name": "r²SCAN, with Löwdin's projections of the states", "program": "our DFT code", "known_error": "In our tests on 61 crystals, our DFT code and VASP agreed within 0.05 eV on a centre and 1 point on a share nine times in ten, but another choice of orbitals often changes a share by 10 to 60% of itself, and typically moves a centre by 0.1 eV, or by 0.3 for an early metal's d and 0.7 for a metal's p."}, "notes": ["Our DFT code projects the states on free atoms' orbitals, made orthogonal by Löwdin's method, and our own script averages over energy, so counts and shares are approximate.", "A shell's centre is the mean energy of the middle 80% of its filled states, over all its element's atoms, and its marks are the means around their 10% and 90% points. Its count includes its share of the bonds, so a formally empty shell has one too.", "Energies are from the Fermi level, and states are counted down to −12 eV, or −17 for Eu 5d, In 5s and In 5p. A shell may have gaps between its marks, so its centre is a mean and needn't be a level. Weight in a distant band can pull a mark far out, and the centre too.", "Densities of states are of both spins, and are converged to about 5%, except beside narrow peaks and in dips. Those at the Fermi level are averaged over about 0.1 eV, so beside a steep edge they take in its tail.", "The rest of the states lies in shells that aren't named, such as most elements' outer s, or in no orbital, as between the atoms. Most metals' empty p shells aren't projected on, so their neighbours' counts and shares take in part of that weight.", "The d shell of Eu is wide enough to take in part of the neighbours' states, so its weight in the filled states and at the Fermi level can be too high.", "These states are calculated without spin–orbit coupling, which would split Eu 4f and In 5p.", "The remaining notes are on the crystal's structure and ground state.", "r²SCAN puts Eu's filled 4f levels too high, which narrows the gap of a compound of divalent Eu or closes it, and its volume can be 5% too small.", "r²SCAN can choose the wrong magnetic order in a metal."], "caution": "The crystal's structure or ground state is in some doubt; see the notes after the results.", "values": {"filled_shells": {"Eu 5d": {"electrons_per_atom": 1.6, "centre_eV": -2.97, "lower_mark_eV": -6.7, "upper_mark_eV": -0.4}, "Eu 4f": {"electrons_per_atom": 6.9, "centre_eV": -0.33, "lower_mark_eV": -0.5, "upper_mark_eV": -0.2}, "Pd 4d": {"electrons_per_atom": 9.3, "centre_eV": -3.28, "lower_mark_eV": -4.3, "upper_mark_eV": -2.2}, "In 5s": {"electrons_per_atom": 1.1, "centre_eV": -5.86, "lower_mark_eV": -7.9, "upper_mark_eV": -1.9}, "In 5p": {"electrons_per_atom": 2.0, "centre_eV": -2.66, "lower_mark_eV": -6.3, "upper_mark_eV": -0.5}}, "states_at_the_fermi_level_per_eV_per_atom": 0.59, "mean_states_per_eV_per_atom_in_ranges_from_the_fermi_level": {"−1.5 to 0 eV": 1.57, "−0.3 to 0 eV": 1.94, "0 to 0.3 eV": 0.5, "0 to 1.5 eV": 0.43}, "shares_at_the_fermi_level_percent": {"In 5p": 34, "Eu 4f": 32, "Eu 5d": 18, "Pd 4d": 6, "In 5s": 5, "the rest": 5}, "states_at_the_fermi_level_per_eV_per_atom_of_its_element": {"Eu 5d": 0.42, "Eu 4f": 0.75, "Pd 4d": 0.15, "In 5s": 0.057, "In 5p": 0.4}}, "structure": {"cell": {"a": 4.555, "b": 10.58, "c": 7.827}, "sites": [["Eu", "4c", 0, 0.0653, 0.25], ["Pd", "4c", 0, 0.7836, 0.25], ["In", "8f", 0, 0.3533, 0.053]], "relaxed_in": "r²SCAN", "starting_structure": "a calculated one from the Materials Project"}, "ground_state": {"method": "r²SCAN", "program": "our DFT code", "energy_above_hull_meV_per_atom": 0, "magnetic_order": "ferromagnetic"}, "notes_on_the_results": {"notes": ["Within 1.5 eV of the Fermi level the density of states, per eV and atom and averaged over about 0.1 eV, is highest (7.45) at −0.35 eV. It stays above half of that from −0.42 to −0.23 eV. Within 1.5 eV of the Fermi level it is lowest (0.37) at +1.05 eV.", "The remaining notes are on the crystal's structure and ground state.", "Learned potentials relaxed some other structures of this formula and put them higher, and DFT didn't calculate them, so one may still be lower."]}, "run_times": {"this_property": ["Our DFT code, r²SCAN single point with density of states (8 atoms, 405 k-points, 2,304-point k-mesh for the density of states, spin-polarised): 55 s on 16 vCPUs (AMD EPYC)."]}}